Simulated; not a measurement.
{"formula": "SbTeI", "space_group": "C2/m", "property": "relaxed structure and ground state", "method": {"name": "PBE", "program": "VASP 6.6.1", "in_general": "The crystal is relaxed with density functional theory in VASP, a plane-wave PAW code, using PBE, a GGA functional, with spin. DFT starts from a learned potential's guess (PET-MAD or PET-OMat) where that lies near the starting structure, and from the starting structure too where the guess goes far. A few collinear magnetic orders are tried wherever a moment survives, and the relaxation keeps the starting symmetry unless such an order lowers it. All this is at 0 K, for perfectly ordered crystals, without zero-point energy, spin–orbit coupling, a Hubbard U or long-range dispersion forces. VASP gives the energies, forces and stresses, and our own optimiser moves the atoms and the cell, with the stress corrected for the finite cutoff.", "caveats": ["Spin–orbit coupling, which is left out, may narrow this gap. In our tests on 207 iodides, pooled over methods from PBE and r²SCAN to hybrids and G₀W₀, it took 0.2 eV off the gap in the median, and up to 0.5.", "It is sometimes given in P-1, a subgroup of this structure's C2/m."]}, "values": {"volume_Å3_per_atom": 39.75, "density_g_per_cm3": 5.24, "formation_energy_eV_per_atom": -0.23, "band_gap_eV": 0.89, "least_direct_gap_eV": 1.09, "magnetic_order": "none"}, "structure": {"cell": {"a": 15.063, "b": 4.301, "c": 9.827, "beta": 131.48}, "sites": [["Sb", "4i", 0.1303, 0, 0.257], ["Te", "4i", 0.1866, 0, 0.5982], ["I", "4i", 0.43, 0, 0.1349]], "relaxed_in": "PBE", "starting_structure": "a measured one from the Crystallography Open Database", "before_relaxation": {"space_group": "C2/m", "cell": {"a": 13.676, "b": 4.228, "c": 9.194, "beta": 128.59}, "sites": [["Sb", "4i", 0.1342, 0, 0.2534], ["Te", "4i", 0.174, 0, 0.5944], ["I", "4i", 0.4184, 0, 0.1365]]}}, "measured": ["Measured at an unlisted temperature: a = 13.676 Å, b = 4.228 Å, c = 9.194 Å and β = 128.59° (Ibanez et al., Journal of Solid State Chemistry, 1983; COD 1008205). The relaxed volume is 14.8% larger. In the measured cell, the relaxed fractional coordinates put every atom within 0.17 Å of its measured place."], "notes_on_the_results": {"notes": ["Relaxed SbTeI: space group C2/m, 6 atoms in the primitive cell, 39.75 Å³ per atom, 5.24 g/cm³", "Neighbours: Sb has 3 Te (1 at 2.86 and 2 at 3.01 Å) and 2 I at 3.22 Å [SbTe₃I₂ square pyramid]. Te has 3 Sb (1 at 2.86 and 2 at 3.01 Å). I has 2 Sb at 3.22 Å (84° apart). The shortest Sb–Sb distance is 3.83 Å.", "The strongest bonds, judged by their lengths, form chains, and the shortest contact between those is Sb–Sb at 3.83 Å.", "Formation energy: −0.230 eV per atom, from rhombohedral Sb (space group R-3m), trigonal Te (space group P3_121) and solid I₂ (space group Cmce).", "Magnetism: no moments survive from a start with parallel spins.", "Band gap (PBE): 0.89 eV, indirect, from a point near k = (0.08, 0.11, −0.03) to the zone-boundary point k = (0, 0, 0.5). The least direct gap is 1.09 eV, at the zone-boundary point k = (1, 0, −0.5). Spin–orbit coupling, which is left out, may narrow this gap. In our tests on 207 iodides, pooled over methods from PBE and r²SCAN to hybrids and G₀W₀, it took 0.2 eV off the gap in the median, and up to 0.5. Here k is in the reciprocal axes of the conventional cell."]}, "run_times": {"this_calculation": ["VASP, PBE single point (6 atoms, 24 k-points, spin-polarised, light settings): 31 s on 16 vCPUs (AMD EPYC).", "The learned potential PET-OMat, finite-difference Hessian to precondition DFT's relaxation, 2 runs (6 atoms): 8 s each on 4 vCPUs (AMD EPYC).", "VASP, PBE relaxation, 2 runs (6 atoms): 91 s (81 k-points, 3 steps) and 95 s (48 k-points, 5 steps) on 16 vCPUs.", "VASP, PBE single point with band energies (6 atoms, 40 k-points, bands at 128 k-points): 1.7 min on 16 vCPUs (Intel Xeon).", "Together these used 86 vCPU-minutes."]}}